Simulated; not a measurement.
{"formula": "NaCr3O8", "space_group": "C2/m", "property": "magnetocrystalline anisotropy and orbital moments", "method": {"name": "r²SCAN with spin–orbit coupling, in the projected form, by second variation", "program": "dft", "known_error": "On insulators with first-row d³ or high-spin d⁵ ions in our tests, it missed the measured anisotropy by up to 0.35 meV per magnetic atom. On eight of those in the DFT code, second variation missed by up to 0.13 meV, which was half of that crystal's measured value, and gave the wrong sign for one with a tiny anisotropy. r²SCAN has no unique form for spins that can tilt. On 60 random magnets with small cells, in the DFT code but with older PAW data and coarser k-meshes, the spin–orbit part in its multicollinear form, which we trust less, differed from the projected form's by a median of 21%, and had the other sign for 6. In the projected form, second variation came within 10% of self-consistent runs for 56 of the 58 of those that had both."}, "notes": ["These values belong to the calculated collinear order, which may well not be the real one, and another order would have others.", "In the calculated order, spins are opposed in half of the Cr1–Cr1 pairs at 5.04 Å and in all at 5.47 Å. An element's sites are numbered as they come in the structure. The real crystal's pattern can be another.", "The anisotropy is for 0 K, and includes the dipolar energy. We haven't tested the orbital moments against measurements.", "The remaining notes are on the crystal's structure and ground state.", "In our tests on oxides, the gap in r²SCAN with a U missed measured ones by 0.5 eV on average, and was about as often too wide as too narrow.", "r²SCAN+U can choose the wrong magnetic order, or give one to a crystal that really has none."], "caution": "Some of these results are doubtful; see the notes after them.", "structure": {"cell": {"a": 8.458, "b": 5.468, "c": 6.801, "beta": 89.5}, "sites": [["Na", "2a", 0, 0, 0], ["Cr", "2c", 0, 0, 0.5], ["Cr", "4i", 0.3608, 0, 0.274], ["O", "4i", 0.2263, 0, 0.4481], ["O", "4i", 0.2811, 0, 0.0637], ["O", "8j", 0.0274, 0.2478, 0.7061]], "relaxed_in": "r²SCAN+U (U = 1 eV on Cr)", "starting_structure": "a calculated one from the Materials Project"}, "values": {"anisotropy_constant_MJ_per_m3": 0.05, "anisotropy_energy_meV_per_magnetic_atom": 0.049, "easy_axis": "[0.46 0.14 1]", "hard_axis": "[−0.15 1 0.02]", "direction_is_clear_of_the_known_error": false, "orbital_moments_μB": {"spins along [0.46 0.14 1]": {"Cr1": -0.029}, "spins along [1 0.37 −0.75]": {"Cr1": -0.026}}}, "ground_state": {"method": "r²SCAN+U", "program": "dft", "energy_above_hull_meV_per_atom": 0, "magnetic_order": "antiferromagnetic"}, "notes_on_the_results": {"notes": ["Spin–orbit coupling is added to the collinear state by second variation. In r²SCAN the spin moments within atomic spheres are Cr1 ±2.26, Cr2 ±0.05, O1 ±0.03 μB. This calculation leaves out the U, so its moments and gap differ from the ground state's. Without spin–orbit coupling, and on a rough k-mesh, the gap is about 1.6 eV.", "The easiest direction comes out as [0.46 0.14 1]. Spins along [1 0.37 −0.75] cost 0.049 meV per magnetic atom more, and along [−0.15 1 0.02], the hardest, 0.084. The barrier between the first two is K = 0.050 MJ/m³. K is less than semilocal functionals usually miss by in an insulator, so which direction is easier isn't settled. The order has less symmetry than the crystal, and this is for the domain whose spins are reversed by the shortest step along [1 −1 0] and kept by that along [110].", "In meV per magnetic atom, the energy along [1 0.37 −0.75] less that along [0.46 0.14 1] is made of +0.052 from spin–orbit coupling in second variation and −0.003 from the dipolar fields between the atoms (without a sample's shape). Half the change in each element's spin–orbit energy is Na +0.000, Cr +0.053, O −0.001. That splits what two elements cause together equally between them, and would add up to the first part if second order were exact.", "Orbital moments are means over a site's atoms, projected on orthogonalised (Löwdin) atomic orbitals, in second variation, and positive where parallel to the atom's spin.", "The dipolar part is summed over the spin density of the run without spin–orbit coupling. It leaves out each atom's field on itself, taking an atom to be all the points that lie nearest to it.", "In its projected form, r²SCAN sees the spin density only along the direction that is being tested, so a tilt of the spins away from that direction has no exchange field.", "The finest k-mesh has 360 points, with a smearing of 0.05 eV. The directions are compared by their free energies at that smearing. The PAW data and the cutoff, of 594 eV, are the defaults of the DFT code."]}, "run_times": {"this_property": ["r²SCAN single point (24 atoms, 45 k-points, spin-polarised): 33 s on 4 vCPUs (Intel Xeon).", "NumPy and SciPy, dipolar sum over the spin density: 14 s on 4 vCPUs (Intel Xeon).", "r²SCAN single point with force-theorem magnetic anisotropy, continued from the converged state (24 atoms, 45 k-points, 360-point k-mesh for the non-self-consistent bands, spin-polarised): 12 min on 4 vCPUs (Intel Xeon).", "Together these used 51 vCPU-minutes."]}}